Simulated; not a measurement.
{"formula": "Ba2Pt6SiSb", "space_group": "C2/m", "property": "orbital make-up of the electronic states", "method": {"name": "r²SCAN, with Löwdin's projections of the states", "program": "our DFT code", "known_error": "In our tests on 61 crystals, our DFT code and VASP agreed within 0.05 eV on a centre and 1 point on a share nine times in ten, but another choice of orbitals often changes a share by 10 to 60% of itself, and typically moves a centre by 0.1 eV, or by 0.3 for an early metal's d and 0.7 for a metal's p."}, "notes": ["Our DFT code projects the states on free atoms' orbitals, made orthogonal by Löwdin's method, and our own script averages over energy, so counts and shares are approximate.", "A shell's centre is the mean energy of the middle 80% of its filled states, over all its element's atoms, and its marks are the means around their 10% and 90% points. Its count includes its share of the bonds, so a formally empty shell has one too.", "Energies are from the Fermi level, and states are counted down to −12 eV, or −17 for Ba 5p, Si 3p, Sb 5s and Sb 5p. A shell may have gaps between its marks, so its centre is a mean and needn't be a level. Weight in a distant band can pull a mark far out, and the centre too.", "Densities of states are of both spins, and are converged to about 5%, except beside narrow peaks and in dips. Those at the Fermi level are averaged over about 0.1 eV, so beside a steep edge they take in its tail.", "The rest of the states lies in shells that aren't named, such as most elements' outer s, or in no orbital, as between the atoms. Most metals' empty p shells aren't projected on, so their neighbours' counts and shares take in part of that weight.", "The empty d shell of Ba is projected on for the shares, and not for the counts.", "The d shell of Ba is wide enough to take in part of the neighbours' states, so its weight at the Fermi level can be too high.", "These states are calculated without spin–orbit coupling, which would split Ba 5p, Pt 5d and Sb 5p."], "values": {"filled_shells": {"Ba 5p": {"electrons_per_atom": 6.0, "centre_eV": -13.37, "lower_mark_eV": -13.6, "upper_mark_eV": -12.7}, "Pt 5d": {"electrons_per_atom": 9.2, "centre_eV": -3.15, "lower_mark_eV": -5.3, "upper_mark_eV": -1.5}, "Si 3p": {"electrons_per_atom": 2.9, "centre_eV": -4.26, "lower_mark_eV": -7.2, "upper_mark_eV": -1.0}, "Sb 5s": {"electrons_per_atom": 1.6, "centre_eV": -10.54, "lower_mark_eV": -11.6, "upper_mark_eV": -4.9}, "Sb 5p": {"electrons_per_atom": 3.6, "centre_eV": -4.15, "lower_mark_eV": -7.1, "upper_mark_eV": -1.0}}, "states_at_the_fermi_level_per_eV_per_atom": 0.35, "mean_states_per_eV_per_atom_in_ranges_from_the_fermi_level": {"−1.5 to 0 eV": 0.52, "−0.3 to 0 eV": 0.37, "0 to 0.3 eV": 0.36, "0 to 1.5 eV": 0.39}, "shares_at_the_fermi_level_percent": {"Pt 5d": 45, "Sb 5p": 13, "Ba 5d": 11, "Si 3p": 9, "Sb 5s": 1, "the rest": 20}, "states_at_the_fermi_level_per_eV_per_atom_of_its_element": {"Ba 5d": 0.2, "Pt 5d": 0.26, "Si 3p": 0.32, "Sb 5s": 0.043, "Sb 5p": 0.47}}, "structure": {"cell": {"a": 12.163, "b": 5.738, "c": 8.222, "beta": 128.26}, "sites": [["Ba", "4i", 0.2514, 0, 0.6895], ["Pt", "4i", 0.244, 0, 0.1335], ["Pt", "8j", 0.0395, 0.244, 0.8007], ["Si", "2a", 0, 0, 0], ["Sb", "2d", 0, 0.5, 0.5]], "relaxed_in": "r²SCAN", "starting_structure": "a calculated one from the Alexandria database"}, "ground_state": {"method": "r²SCAN", "program": "our DFT code", "energy_above_hull_meV_per_atom": 39, "magnetic_order": "none"}, "notes_on_the_results": {"notes": ["Within 1.5 eV of the Fermi level the density of states, per eV and atom and averaged over about 0.1 eV, is highest (1.33) at the lower end of that range. Within 1.5 eV of the Fermi level it is lowest (0.23) at −0.50 eV."]}, "run_times": {"this_property": ["Our DFT code, r²SCAN single point with density of states, 2 runs (10 atoms, 7×7×7 k-mesh, 14×14×14 k-mesh for the density of states): 68 to 79 s each on 16 vCPUs (AMD EPYC).", "Of these, the runs added for the analysis of the shells (methods run: r²SCAN) used 18 vCPU-minutes.", "Of these, the runs added for the analysis of the Fermi level (methods run: r²SCAN) used 21 vCPU-minutes.", "A calculation may also rest on runs that weren't added for it."]}}